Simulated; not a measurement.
{"formula": "RbTeF5", "space_group": "Pnma", "property": "refractive index and optical absorption", "method": {"name": "r²SCAN by independent particles, moved to HSE06's gap, without excitons, local fields, phonons or spin–orbit coupling", "program": "dft", "known_error": "In our tests on 54 crystals with direct gaps over 1.2 eV, it missed the refractive index measured below the gap by 3% on average, while Abbe numbers were about a quarter too high, and absorption near the edge was often only half the measured."}, "notes": ["If p, d or f levels of Te form a band edge, spin–orbit coupling mixes them, which can brighten a weak or forbidden transition, though not one that parity forbids, and can shrink the spread between polarisations.", "The onsets rest on HSE06's gap, which is too narrow in such halides, and leave out excitons, which lower a real edge and so take back part of that error. In our tests on five, that gap lay from 1.5 eV under the measured edge of absorption to 0.3 above it.", "The remaining notes are on the crystal's structure and ground state.", "The gap of a halide in r²SCAN is typically 25 to 35% too narrow, by our tests."], "caution": "Some of these results are doubtful; see the notes after them.", "values": {"refractive_index_at_long_wavelengths": 1.53, "electronic_permittivity": 2.35, "refractive_index_at_589_nm": 1.55, "refractive_index_at_589_nm_by_polarisation": {"along a": 1.49, "along b": 1.58, "along c": 1.57}, "birefringence_at_long_wavelengths": 0.083, "birefringence_at_589_nm": 0.088, "abbe_number": 51, "onset_of_direct_absorption_at_1_per_μm_eV": 6.72, "onset_above_band_gap_eV": 0.08, "onset_of_direct_absorption_at_10_per_μm_eV": 7.03, "direct_absorption_at_589_nm_per_μm": 0, "efficiency_of_an_ideal_solar_cell_0.5_μm_thick_by_direct_absorption_percent": 0.0}, "structure": {"cell": {"a": 13.887, "b": 6.28, "c": 11.398}, "sites": [["Rb", "4c", 0.095, 0.25, 0.008], ["Rb", "4c", 0.4023, 0.25, 0.8399], ["Te", "4c", 0.2422, 0.25, 0.5357], ["Te", "4c", 0.4215, 0.25, 0.215], ["F", "4c", 0.0533, 0.25, 0.3295], ["F", "4c", 0.379, 0.25, 0.5128], ["F", "8d", 0.0249, 0.5226, 0.8191], ["F", "8d", 0.0805, 0.535, 0.5882], ["F", "8d", 0.2172, 0.5338, 0.1524], ["F", "8d", 0.2433, 0.5228, 0.9148]], "relaxed_in": "r²SCAN", "starting_structure": "a measured one from the Crystallography Open Database"}, "ground_state": {"method": "r²SCAN", "program": "dft", "energy_above_hull_meV_per_atom": 0, "magnetic_order": "none"}, "notes_on_the_results": {"notes": ["Every transition is moved up by 0.93 eV, which makes the least direct gap 6.65 eV, as in HSE06. That is also its band gap, to within 0.02 eV.", "The transition across r²SCAN's least direct gap, at Γ, is forbidden or nearly so: its Kane energy 2|p|²/m is under 0.01 eV. The first transition at that point whose mean Kane energy is 1 eV or more lies 0.37 eV higher.", "Some polarisation reaches 1 per μm at 6.70 eV, and at 6.93 eV all of them do, a spread of 0.24 eV. By axis, it is first reached at 6.72 eV along a, 6.93 eV along b and 6.70 eV along c.", "Up to 14 eV, the mean ε₂, smoothed by 0.1 eV, has 5 peaks, of which the lowest in energy and the most prominent are 3.2 at 7.8 eV, 2.2 at 8.4 eV, 2.3 at 10.5 eV and 1.6 at 12.7 eV.", "Spin–orbit coupling, which is left out, narrows the least direct gap by 0.08 eV, and may move the onsets by as much."]}, "run_times": {"this_property": ["HSE06 single point with band energies (56 atoms, 8 k-points, bands at 5 k-points): 34 s on 32 vCPUs (AMD EPYC).", "r²SCAN single point with independent-particle optics (56 atoms, 24 k-points, 12-point k-mesh for the optics, 451 bands, k·p interpolation between the k-points): 1.7 min on 16 vCPUs (AMD EPYC).", "r²SCAN single point with independent-particle optics (56 atoms, 24 k-points, 1 k-point for the optics, 130 empty bands): 45 s on 16 vCPUs (AMD EPYC).", "Together these used 57 vCPU-minutes."]}}